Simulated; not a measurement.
{"formula": "Zr2Ni14Si3", "space_group": "R-3m", "property": "electric field gradients and quadrupole couplings", "method": {"name": "r²SCAN", "program": "our DFT code", "known_error": "In our tests on 74 crystals, 83 quadrupole couplings of various elements lay typically 10% from the measured ones, and within 25% four times in five, though small ones can be far off."}, "notes": ["The gradients are for atoms at rest. Vzz is the tensor's principal value of largest size. A coupling is the size of eQVzz/h, for the isotope's tabulated quadrupole moment Q (Stone, IAEA, INDC(NDS)-0833, 2021). A site's number counts its element's sites in the structure's order."], "caution": "Some of these results are doubtful; see the notes after them.", "structure": {"cell": {"a": 8.056, "c": 11.846}, "sites": [["Zr", "6c", 0, 0, 0.3469], ["Ni", "6c", 0, 0, 0.101], ["Ni", "18f", 0.3012, 0, 0], ["Ni", "18h", 0.1643, 0.8357, 0.1807], ["Si", "9d", 0.5, 0, 0.5]], "relaxed_in": "r²SCAN", "starting_structure": "a guess, made by putting other elements into another crystal's structure, and relaxing or resizing it with learned potentials"}, "values": {"sites": {"Zr": {"Vzz_1e21_V_per_m2": 4.91, "asymmetry": 0.0, "isotope": "91Zr", "quadrupole_coupling_size_MHz": 20.9, "highest_NQR_line_MHz": 6.27}, "Ni1": {"Vzz_1e21_V_per_m2": -0.27, "asymmetry": 0.0, "Vzz_axis": "along c (towards a neighbouring Ni)", "isotope": "61Ni", "quadrupole_coupling_size_MHz": 1.06, "highest_NQR_line_MHz": 0.53}, "Ni2": {"Vzz_1e21_V_per_m2": -0.58, "asymmetry": 0.62, "Vzz_axis": "at 82° to its shortest bond (to Si)", "isotope": "61Ni", "quadrupole_coupling_size_MHz": 2.26, "highest_NQR_line_MHz": 1.2}, "Ni3": {"Vzz_1e21_V_per_m2": 1.56, "asymmetry": 0.87, "Vzz_axis": "at 78° to its shortest bond (to Si)", "isotope": "61Ni", "quadrupole_coupling_size_MHz": 6.13, "highest_NQR_line_MHz": 3.43}, "Si": {"Vzz_1e21_V_per_m2": 2.26, "asymmetry": 0.9}}}, "ground_state": {"method": "r²SCAN", "program": "our DFT code", "energy_above_hull_meV_per_atom": 0, "magnetic_order": "none"}, "notes_on_the_results": {"notes": ["By Löwdin's projections, Ni1's d orbitals hold 8.90 electrons, and dxy + dx²−y² − (dxz + dyz)/2 − dz² is −0.04, with z along the axis of Vzz; Ni2's d orbitals hold 8.88 electrons, and dxy + dx²−y² − (dxz + dyz)/2 − dz² is +0.01, with z along the axis of Vzz; Ni3's d orbitals hold 8.87 electrons, and dxy + dx²−y² − (dxz + dyz)/2 − dz² is −0.01, with z along the axis of Vzz. These counts move charge from anions to cations, so they compare only between sites with like neighbours, and to about 0.03 electron. A positive imbalance makes Vzz more positive, but uneven p orbitals, which aren't counted, often outweigh it.", "The gradient at Ni1, Ni2 and Ni3 is less sure than the known error says. In our repeats of gradients over 0.3 × 10²¹ V/m² that passed our other checks, our DFT code's and VASP's sizes differed by over a quarter at 17 of 48 sites of Ni and 12 of 44 of Ir, against 4% of all others.", "At Zr and Si, a coarser mesh of k-points may change the gradient by up to a quarter, or by 0.04 × 10²¹ V/m² where it is small.", "Where the asymmetry is near 1, Vzz's sign and axis say little."]}, "run_times": {"this_property": ["Our DFT code, r²SCAN single point with electric field gradients, 2 runs (19 atoms): 25 s (500 k-points) and 26 s (832 k-points) on 16 vCPUs (Intel Xeon).", "Our DFT code, r²SCAN single point (19 atoms, 500 k-points): 19 s on 16 vCPUs (AMD EPYC).", "Together these used 19 vCPU-minutes."]}}